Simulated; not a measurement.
{"formula": "C8N2F4", "space_group": "P2_12_12_1", "property": "band gap", "method": {"name": "HSE06, without phonons or spin–orbit coupling, but for the values that name the coupling", "program": "dft", "known_error": "In our tests on crystals of molecules or rare-gas atoms, HSE06's gap was 2 to 4.6 eV narrower than our G₀W₀'s and 3.8 narrower than one measured band gap, though 0.3 above one edge of absorption."}, "notes": ["HSE06's band edges were sought on its k-mesh, at points where the ground state's bands lie at or near their edges, and where its own levels pointed to a narrower gap. So a place that symmetry doesn't fix is usually taken from those bands, and is only rough.", "Coordinates of k are in the reciprocal axes of the conventional cell."], "values": {"band_gap_eV": 4.21, "gap_type": "direct", "valence_top_at": "near k = (0.48, 0, 0)", "conduction_bottom_at": "near k = (0.48, 0, 0)", "least_direct_gap_eV": 4.21, "band_gap_with_spin_orbit_eV": 4.21}, "structure": {"cell": {"a": 5.485, "b": 10.417, "c": 12.279}, "sites": [["C", "4a", 0.0894, 0.1189, 0.1252], ["C", "4a", 0.0896, 0.0089, 0.0573], ["C", "4a", 0.0945, 0.4187, 0.4309], ["C", "4a", 0.0931, 0.6341, 0.2978], ["C", "4a", 0.2247, 0.0076, 0.4785], ["C", "4a", 0.225, 0.4577, 0.7861], ["C", "4a", 0.2242, 0.565, 0.8527], ["C", "4a", 0.2253, 0.7877, 0.6147], ["N", "4a", 0.0665, 0.0191, 0.4172], ["N", "4a", 0.067, 0.7151, 0.6063], ["F", "4a", 0.0523, 0.4418, 0.7127], ["F", "4a", 0.0502, 0.6518, 0.8429], ["F", "4a", 0.1009, 0.3155, 0.4931], ["F", "4a", 0.0965, 0.7362, 0.234]], "relaxed_in": "r²SCAN+rVV10", "starting_structure": "a measured one from the Crystallography Open Database"}, "ground_state": {"method": "r²SCAN+rVV10", "program": "dft", "energy_above_hull_meV_per_atom": 406, "band_gap_eV": 3.38, "magnetic_order": "none"}, "notes_on_the_results": {"notes": ["The valence bands are as high at the zone-boundary point k = (0.5, 0.5, 0), to within 0.01 eV.", "Spin–orbit coupling doesn't change the gap in r²SCAN on this structure, and so is taken not to change HSE06's.", "The remaining notes are on the crystal's structure and ground state.", "Its volume ends 6% smaller than in the measured structure from which it began. The calculation leaves out thermal and zero-point expansion."]}, "run_times": {"this_property": ["HSE06 single point with band energies (56 atoms, 8 k-points, bands at 6 k-points): 38 s on 32 vCPUs (AMD EPYC).", "r²SCAN single point (56 atoms, 16 k-points): 22 s on 4 vCPUs (Intel Xeon).", "r²SCAN single point (56 atoms, 60 k-points): 43 s on 16 vCPUs (Intel Xeon).", "r²SCAN single point with band energies, 5 runs (56 atoms, 16 k-points): from 21 s (bands at 6 k-points) to 84 s (bands at 53 k-points) on 16 vCPUs (Intel Xeon), summing to 3.4 min.", "r²SCAN+SOC single point with band energies (56 atoms, 16 k-points, with a search for the band edges over many further k-points): 9.7 min on 16 vCPUs (Intel Xeon).", "Together these used 4.0 vCPU-hours.", "Of these, the runs added for a study of the band edges with spin–orbit coupling (methods run: r²SCAN, r²SCAN+SOC) used 3.7 vCPU-hours.", "A calculation may also rest on runs that weren't added for it."]}}